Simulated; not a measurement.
{"formula": "Rh2CuAl8", "space_group": "C2/m", "property": "Bader charges", "method": {"name": "r²SCAN, with Bader's analysis of the density", "program": "our DFT code", "known_error": "In our tests on over 100 crystals, our DFT code's and VASP's mean charges of an element differed by 0.01 e in the median, and by about 0.3 e at most, in perchlorates, where our DFT code's match a calculation with all the electrons."}, "notes": ["Sites are numbered by element in the order of the structure's list, and are given only where an element's atoms differ by 0.05 e or more.", "A Bader charge is not an oxidation state: in a salt it's usually smaller, and in an alloy it also counts how the atoms share the space.", "Our own script averages the atoms' charges, and gives any maximum of the density on a bond between two like atoms of a non-metal or metalloid to those atoms.", "Electrons between the atoms, as in an electride, count as an atom's unless the density has a maximum there."], "values": {"mean_charges_e": {"Rh": -4.21, "Cu": -1.61, "Al": 1.3}, "charges_of_unlike_sites_e": {"Al1": 1.06, "Al2": 1.5, "Al3": 1.32}, "mean_basin_volumes_Å3": {"Rh": 33.1, "Cu": 20.2, "Al": 9.5}, "electrons_outside_the_atoms_per_formula_unit": 0.34}, "structure": {"cell": {"a": 6.938, "b": 13.537, "c": 4.704, "beta": 131.96}, "sites": [["Rh", "4g", 0, 0.3391, 0], ["Cu", "2a", 0, 0, 0], ["Al", "4h", 0, 0.1034, 0.5], ["Al", "4i", 0.4237, 0, 0.6753], ["Al", "8j", 0.2463, 0.3225, 0.7528]], "relaxed_in": "r²SCAN", "starting_structure": "a calculated one from the Alexandria database"}, "ground_state": {"method": "r²SCAN", "program": "our DFT code", "energy_above_hull_meV_per_atom": 87, "magnetic_order": "none"}, "notes_on_the_results": {"notes": ["The density has maxima away from the nuclei, whose 0.34 electrons per formula unit belong to no atom."]}, "run_times": {"this_property": ["Our DFT code, r²SCAN single point with Bader charges (11 atoms, 540 k-points): 22 s on 16 vCPUs (Intel Xeon)."]}}